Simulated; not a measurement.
{"formula": "ZnNi9O10", "space_group": "P-1", "property": "orbital make-up of the electronic states", "method": {"name": "r²SCAN+U (U = 2.4 eV on Ni), with Löwdin's projections of the states", "program": "our DFT code", "known_error": "In our tests on eleven compounds of Cr to Ni, VASP's U, which acts on other orbitals than our DFT code's, gave the d states 1 to 9 points more of the valence edge, in one made the lowest empty state another band's, and moved the d states' centre up by up to 0.4 eV and the anion's p down by up to 0.6 in the five where those were compared, while another choice of orbitals often changes a share by 10 to 60% of itself."}, "notes": ["Our DFT code projects the states on free atoms' orbitals, made orthogonal by Löwdin's method, and our own script averages over energy, so counts and shares are approximate.", "A shell's centre is the mean energy of the middle 80% of its filled states, over all its element's atoms, and its marks are the means around their 10% and 90% points. Its count includes its share of the bonds, so a formally empty shell has one too.", "What a shell has below the lowest energy that is counted, as in the 2s bands of N, O and F, is left out, so its count can be short.", "In our tests against measurement (in arXiv:1505.05245 and arXiv:2007.11150), r²SCAN put the d states of Zn and Cd 1.6 to 3.2 eV too high.", "Energies are from the valence-band top, and states are counted down to −12 eV, or −17 for Zn 3d. A shell may have gaps between its marks, so its centre is a mean and needn't be a level. Weight in a distant band can pull a mark far out, and the centre too.", "The U lowers the filled states of the shell that it acts on and raises the empty ones, so these figures depend on its size.", "The shares of the highest filled and the lowest empty state are means over any states that are degenerate with them. Those within 0.3 eV can differ, since a flatter band nearby can outweigh that state.", "The rest of the states lies in shells that aren't named, such as most elements' outer s, or in no orbital, as between the atoms. At the lowest empty state it is so large that the named shells are a poor description. Most metals' empty p shells aren't projected on, so their neighbours' counts and shares take in part of that weight.", "The remaining notes are on the crystal's structure and ground state.", "In our tests on oxides of divalent Mn or Ni, the gap in r²SCAN with a U was mostly too narrow, by up to 1.8 eV.", "r²SCAN+U can choose the wrong magnetic order, or give one to a crystal that really has none."], "values": {"filled_shells": {"Zn 3d": {"electrons_per_atom": 9.9, "centre_eV": -4.83, "lower_mark_eV": -6.0, "upper_mark_eV": -2.7}, "Ni 3d": {"electrons_per_atom": 8.2, "centre_eV": -2.79, "lower_mark_eV": -5.5, "upper_mark_eV": -1.1}, "O 2p": {"electrons_per_atom": 5.3, "centre_eV": -3.33, "lower_mark_eV": -6.1, "upper_mark_eV": -0.7}}, "shares_within_0.3_eV_of_the_valence_band_top_percent": {"O 2p": 66, "Ni 3d": 26, "Zn 3d": 6, "the rest": 2}, "shares_within_0.3_eV_of_the_conduction_band_bottom_percent": {"Ni 3d": 75, "O 2p": 4, "the rest": 20}, "shares_of_the_highest_filled_state_percent": {"O 2p": 68, "Ni 3d": 23, "Zn 3d": 7, "the rest": 2}, "shares_of_the_lowest_empty_state_percent": {"O 2p": 1, "Ni 3d": 1, "the rest": 99}}, "structure": {"cell": {"a": 5.135, "b": 5.924, "c": 6.625, "alpha": 77.18, "beta": 75.09, "gamma": 73.28}, "sites": [["Zn", "1a", 0, 0, 0], ["Ni", "1c", 0, 0.5, 0], ["Ni", "2i", 0.2005, 0.3002, 0.5996], ["Ni", "2i", 0.2005, 0.7995, 0.6001], ["Ni", "2i", 0.3989, 0.6, 0.2005], ["Ni", "2i", 0.3997, 0.1002, 0.2005], ["O", "1f", 0.5, 0, 0.5], ["O", "1h", 0.5, 0.5, 0.5], ["O", "2i", 0.0997, 0.4003, 0.2999], ["O", "2i", 0.1004, 0.8993, 0.3023], ["O", "2i", 0.3017, 0.6982, 0.8987], ["O", "2i", 0.3025, 0.2012, 0.8994]], "relaxed_in": "r²SCAN+U (U = 2.4 eV on Ni)", "starting_structure": "a calculated one from the Materials Project"}, "ground_state": {"method": "r²SCAN+U", "program": "our DFT code", "energy_above_hull_meV_per_atom": 13, "magnetic_order": "antiferromagnetic"}, "run_times": {"this_property": ["Our DFT code, r²SCAN+U single point with density of states (40 atoms, 60 k-points, 540-point k-mesh for the density of states, spin-polarised): 8.7 min on 16 vCPUs (AMD EPYC)."]}}